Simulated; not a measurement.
{"formula": "ZrIrCu", "space_group": "Cmcm", "property": "orbital make-up of the electronic states", "method": {"name": "r²SCAN, with Löwdin's projections of the states", "program": "our DFT code", "known_error": "In our tests on 61 crystals, our DFT code and VASP agreed within 0.05 eV on a centre and 1 point on a share nine times in ten, but another choice of orbitals often changes a share by 10 to 60% of itself, and typically moves a centre by 0.1 eV, or by 0.3 for an early metal's d and 0.7 for a metal's p."}, "notes": ["Our DFT code projects the states on free atoms' orbitals, made orthogonal by Löwdin's method, and our own script averages over energy, so counts and shares are approximate.", "A shell's centre is the mean energy of the middle 80% of its filled states, over all its element's atoms, and its marks are the means around their 10% and 90% points. Its count includes its share of the bonds, so a formally empty shell has one too.", "Energies are from the Fermi level, and states are counted down to −12 eV, or −17 for Zr 4d. A shell may have gaps between its marks, so its centre is a mean and needn't be a level. Weight in a distant band can pull a mark far out, and the centre too.", "Densities of states are of both spins, and are converged to about 5%, except beside narrow peaks and in dips. Those at the Fermi level are averaged over about 0.1 eV, so beside a steep edge they take in its tail.", "The rest of the states lies in shells that aren't named, such as most elements' outer s, or in no orbital, as between the atoms. Most metals' empty p shells aren't projected on, so their neighbours' counts and shares take in part of that weight.", "These states are calculated without spin–orbit coupling, which would split Ir 5d."], "structure": {"cell": {"a": 4.193, "b": 9.189, "c": 5.092}, "sites": [["Zr", "4c", 0, 0.2885, 0.25], ["Ir", "4c", 0, 0.5993, 0.25], ["Cu", "4a", 0, 0, 0]], "relaxed_in": "r²SCAN", "starting_structure": "a calculated one from the Alexandria database"}, "values": {"filled_shells": {"Zr 4d": {"electrons_per_atom": 3.0, "centre_eV": -2.65, "lower_mark_eV": -5.0, "upper_mark_eV": -0.4}, "Ir 5d": {"electrons_per_atom": 8.1, "centre_eV": -2.96, "lower_mark_eV": -4.7, "upper_mark_eV": -1.3}, "Cu 3d": {"electrons_per_atom": 9.7, "centre_eV": -2.94, "lower_mark_eV": -4.3, "upper_mark_eV": -1.7}}, "states_at_the_fermi_level_per_eV_per_atom": 0.59, "mean_states_per_eV_per_atom_in_ranges_from_the_fermi_level": {"−1.5 to 0 eV": 0.63, "−0.3 to 0 eV": 0.53, "0 to 0.3 eV": 0.56, "0 to 1.5 eV": 0.46}, "shares_at_the_fermi_level_percent": {"Zr 4d": 49, "Ir 5d": 14, "Cu 3d": 10, "the rest": 27}, "states_at_the_fermi_level_per_eV_per_atom_of_its_element": {"Zr 4d": 0.87, "Ir 5d": 0.24, "Cu 3d": 0.17}}, "ground_state": {"method": "r²SCAN", "program": "our DFT code", "energy_above_hull_meV_per_atom": 0, "magnetic_order": "none"}, "notes_on_the_results": {"notes": ["Within 1.5 eV of the Fermi level the density of states, per eV and atom and averaged over about 0.1 eV, is highest (1.30) at the lower end of that range. Within 1.5 eV of the Fermi level it is lowest (0.34) at +0.55 eV."]}, "run_times": {"this_property": ["Our DFT code, r²SCAN single point with density of states (6 atoms, 567 k-points, 3,757-point k-mesh for the density of states): 19 s on 16 vCPUs (AMD EPYC)."]}}